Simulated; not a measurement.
{"formula": "CdFe2O4", "space_group": "Fd-3m", "property": "surface energy and band edges", "of": {"face": "(3 1 1)", "terminations": ["Fe, with 2 O at 0.51 Å beneath it as cut", "2 O, with O at 0.09 Å beneath it as cut"]}, "method": {"name": "r²SCAN+U (U = 2.5 eV on Fe) on a slab", "program": "dft"}, "notes": ["The cut breaks 14.3 Fe–O (2.04 to 2.05 Å) and 3.2 Cd–O (2.15 Å) bonds per nm², for the two new faces together.", "The slab's two sides differ, so its energy and stress are their means, and any pair of numbers is in the order of the terminations.", "With a U, the d or f electrons at a face may have several states, and no other was sought.", "The slab is bare and stoichiometric. A learned potential (PET-OMat) chose its cut.", "The remaining notes are on the crystal's structure and ground state.", "In our tests on oxides, the gap in r²SCAN with a U missed measured ones by 0.5 eV on average, and was about as often too wide as too narrow.", "r²SCAN+U can choose the wrong magnetic order, or give one to a crystal that really has none."], "caution": "Some of these results are doubtful; see the notes after them.", "structure": {"origin_choice": 2, "cell": {"a": 8.733}, "sites": [["Cd", "8a", 0.125, 0.125, 0.125], ["Fe", "16d", 0.5, 0.5, 0.5], ["O", "32e", 0.2673, 0.2673, 0.2673]], "relaxed_in": "r²SCAN+U (U = 2.5 eV on Fe)", "starting_structure": "a calculated one from the Materials Project", "slab": {"atoms": 168, "thickness_A": 15.8, "surface_cell": {"a": 10.67, "b": 12.34, "gamma": 106.4}}}, "values": {"mean_surface_energy_J_per_m2": null, "ionisation_energy_eV": null, "electron_affinity_eV": null}, "ground_state": {"method": "r²SCAN+U", "program": "dft", "energy_above_hull_meV_per_atom": 15, "magnetic_order": "antiferromagnetic"}, "notes_on_the_results": {"notes": ["Those differ slightly, which adds to the error of any difference between the runs, and can by itself fail a check.", "As cut, the slab has an electric field inside, from a polar cut or from charge that passes between its sides, and it wasn't relaxed. Another termination of this face needn't have one. Such a field tilts a slab's levels, and makes its energy depend on its thickness. So its figures are unreliable, and none is given as a value.", "The remaining notes are on the crystal's structure and ground state.", "In its magnetic order, a distortion strains the crystal by up to 0.5%, which is averaged out in the structure that is given."], "on_the_method": {"known_error": "None applies, since it gives no value."}}, "run_times": {"this_property": ["The learned potential PET-OMat, first guess at the structure, which DFT may not use (28 atoms): 12 s on 4 vCPUs (Intel Xeon).", "The learned potential PET-OMat, screening and relaxations of candidate slabs, 5 runs: from 1.7 min (at most 96 atoms, 1 face) to 10 min (at most 184 atoms, 2 faces) on 16 vCPUs (AMD EPYC), summing to 23 min.", "r²SCAN+U single point, 21 runs (spin-polarised): from 23 s (28 atoms, 105 k-points) to 16 min (168 atoms, 4 k-points, cell with vacuum) on 16 vCPUs, summing to 1.8 h.", "r²SCAN+U single point, 4 runs (28 atoms, spin-polarised): from 17 s (48 k-points) to 59 s (40 k-points) on 4 vCPUs (AMD EPYC), summing to 2.7 min.", "r²SCAN+U single point, 3 runs (spin-polarised, cell with vacuum): from 15 min (112 atoms, 54 k-points) to 58 min (168 atoms, 30 k-points) on 32 vCPUs, summing to 98 min.", "r²SCAN+U relaxation in a fixed cell, 6 runs (spin-polarised, cell with vacuum): from 4.4 min (112 atoms, 4 k-points, 10 steps) to 77 min (168 atoms, 6 k-points, 15 steps) on 16 vCPUs (AMD EPYC), summing to 1.8 h.", "r²SCAN+U single point with band energies, 3 runs (spin-polarised, cell with vacuum): from 11 min (112 atoms, 15 k-points, bands at 17 k-points) to 28 min (168 atoms, 9 k-points, bands at 14 k-points) on 16 vCPUs (AMD EPYC), summing to 52 min.", "r²SCAN+U single point with band energies (28 atoms, 32 k-points, bands at 1 k-point, spin-polarised): 28 s on 4 vCPUs (AMD EPYC).", "HSE06 single point with band energies (28 atoms, 32 k-points, bands at 3 k-points, spin-polarised): 4.1 min on 16 vCPUs (AMD EPYC).", "HSE06 single point, 3 runs (spin-polarised, cell with vacuum): from 8.3 min (112 atoms, 2 k-points) to 17 min (112 atoms, 4 k-points) on 16 vCPUs (AMD EPYC), summing to 38 min.", "r²SCAN+U single point (84 atoms, 12 k-points, spin-polarised, cell with vacuum): 22 min on 16 vCPUs (AMD EPYC).", "Together these used 148 vCPU-hours.", "These runs were for 7 cuts of its faces together."]}}